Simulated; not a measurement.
{"fragment": "W(C2H4)", "formula": "WC2H4", "face": "W(110)", "about": "Part of a network of reactions for the thermal atomic layer deposition of W on itself. The slab was cut from the crystal at rev-vdW-DF2's lattice (a = 3.172 Å), and is 6.7 Å thick, with its lowest 50% of atoms held. In rev-vdW-DF2's tests of this slab with Cl, CO and an adatom, a finer k-mesh than the energies' moved an energy of adsorption by up to 0.04 eV (2.1%), a wider cell (where the site was the same) by 0.010 eV (0.5%), and more held layers by 0.02 eV (0.8%), where the percentages are of those energies' mean size.", "method": "Plane-wave PAW DFT. rev-vdW-DF2 made the structures and vibrations, from starts that learned potentials proposed, and r²SCAN+rVV10, optB88-vdW and RPBE are single points on those structures. optB88-vdW is close kin to rev-vdW-DF2, so their agreement shows little, and RPBE has no dispersion, so it binds large fragments too weakly. A star marks what is adsorbed. Each fragment is alone in its cell on a clean face, where a film that grows is crowded and rough. Energies are electronic, with no zero-point energy unless they say so. The slab is W64, with its lowest 32 atoms held, in a cell of 1.14 nm² by 22.5 Å, with a dipole correction. Its k-mesh is 3×3 for structures and 3×3 for energies, which are extrapolated from a Gaussian smearing of 0.2 eV. Each energy had a search for lower electronic states. rev-vdW-DF2's also tested for a magnet, and the other methods have spin only where it found one. Free molecules and solids were relaxed in rev-vdW-DF2 too, in cells and meshes of their own, and each method has one cutoff for them and the slab. Atoms count as bonded within 1.22 times the sum of their covalent radii plus 0.1 Å, and hollows of different stacking aren't told apart. Wavenumbers are with the slab held still, so by the reduced mass the stretch of a bond to one of its atoms is too low, by up to about half where that atom is much the lighter.", "search": "The learned potential PET-MAD relaxed 112 starts, which were made by docking it at random sites. It then tried 64 changes to the lowest. Another learned potential relaxed 144 more starts. DFT relaxed 3 of the proposed structures.", "known_errors": ["Against 9 binding energies of H, O and small molecules on Ru, Rh and Ir, derived from measurements, the mean absolute error was 0.33 eV (29% of the mean size) in rev-vdW-DF2, 0.49 (43%) in r²SCAN+rVV10, 0.33 (29%) in optB88-vdW and 0.29 (25%) in RPBE. In rev-vdW-DF2, all of them were too strong. RPBE's error is mostly that of NH₃ and two alkanes, which it binds too weakly or not at all. In rev-vdW-DF2, 7 differences between them of over 0.2 eV (0.61 on average) were 25% off, and 100% had the right sign. So rev-vdW-DF2 missed our pass mark (0.2 eV and 25%, with differences under 50% off and 85% right in sign). Trends between faces are barely tested. No measured case had a halogen, a precursor or a large ligand, or was on Mo or a compound.", "In all 26 whole reactions that were checked against tabulated enthalpies (of metal halides, carbonyls and RuO₄), all four methods put the way from the gaseous precursor to the film too far uphill, by a mean 1.6 to 1.9 eV a molecule (47% to 57% of the mean size). Their spread doesn't show this error, and how it's shared among the steps is unknown.", "A random 75 early fragments were searched again, about three times as hard and from another seed. In rev-vdW-DF2 that found a state over 0.1 eV lower (3% of a mean formation energy) in 6 of them, by at most 0.8 eV. The larger ones among them had had about 50 to 65 starts on PET-MAD, where later ones have 112."], "first_starts_that_became_something_else_on_PET-MAD": {"W(CH2C)* + 2 H*": 3, "W(CH2CH)* + H*": 2, "W* + C2H4*": 1, "W* + C2H2* + 2 H*": 1}, "formation_energy_eV": {"reaction": "W(solid) + 2 CH4(g) → W(C2H4)* + 2 H2(g)", "rev-vdW-DF2": 1.88, "r²SCAN+rVV10": 1.93, "optB88-vdW": 1.95, "RPBE": 2.73, "range": "0.85 eV, 40% of their mean size (0.07 eV without RPBE)", "signs": "agree"}, "in_rev-vdW-DF2": {"bonded": "W to 4 W; C to 3 W; H to 1 W; C to 1 W", "bonds_to_the_slab_Å": {"W1–W(s)": [2.46, 2.47, 2.8, 2.87], "C2–W(s)": [2.32, 2.36, 2.45], "H4–W(s)": [2.1], "C5–W(s)": [2.25]}, "own_bonds_Å": {"C2–H3": 1.13, "C2–H4": 1.15, "W1–C5": 2.35, "C2–C5": 1.51, "W1–H6": 2.1, "C5–H6": 1.14, "C5–H7": 1.1}, "bader_charge_e": -0.77, "bader_charges_e": {"W1": 0.06, "C2": -0.47, "H3": 0.03, "H4": -0.03, "C5": -0.36, "H6": -0.04, "H7": 0.05}, "work_function_eV": {"clean": 5.02, "with_it": 4.26}, "d_band_centre_of_the_bonded_atoms_when_clean_eV": 0.0, "largest_move_of_a_slab_atom_Å": 0.2, "wavenumbers_cm-1": "77 110 169 194 264 331 362 448 619 672 928 955 1084 1115 1156 1278 1343 2404 2521 2637 3002", "poses_and_their_eV_above_it_on_the_structures_mesh": [["W to 4 W; C to 3 W; H to 1 W; C to 1 W", 0.0], ["W to 4 W; C to 3 W; C to 1 W", 0.06], ["W to 4 W; C to 3 W; H to 1 W (×2); C to 1 W", 0.42]], "structure_Å": "W1 0.00 0.00 1.88; C2 -1.53 3.05 1.76; H3 -2.36 3.71 2.17; H4 -0.55 3.59 2.04; C5 -1.54 1.69 2.40; H6 -0.64 1.59 3.09; H7 -2.44 1.47 2.99; W(s) -0.93 -1.31 0.01; W(s) -1.82 1.31 0.20; W(s) 1.82 -1.30 0.09; W(s) 0.97 1.29 0.02; W(s) -2.79 3.91 0.01; W(s) 0.00 3.87 0.03"}, "run_times": ["a search for a fragment's poses with the learned potential PET-MAD (71 atoms): 397 s on 16 vCPUs (AMD EPYC).", "relaxations with a learned potential, and not DFT (71 atoms): 21 s on one shared H100.", "rev-vdW-DF2 relaxation of a slab, 4 runs (64 to 71 atoms): 78 to 768 s each on 16 vCPUs (AMD EPYC, Intel Xeon).", "rev-vdW-DF2 single point on a slab, with a search for lower electronic states, 3 runs (64 to 71 atoms): 35 to 337 s each on 16 vCPUs (AMD EPYC).", "r²SCAN+rVV10 single point on a slab, with a search for lower electronic states, 2 runs (64 to 71 atoms): 189 to 196 s each on 16 vCPUs (AMD EPYC, Intel Xeon).", "optB88-vdW single point on a slab, with a search for lower electronic states, 2 runs (64 to 71 atoms): 75 to 104 s each on 16 vCPUs (AMD EPYC, Intel Xeon).", "RPBE single point on a slab, with a search for lower electronic states, 2 runs (64 to 71 atoms): 36 to 262 s each on 16 vCPUs (AMD EPYC, Intel Xeon).", "rev-vdW-DF2 force constants of an adsorbate by finite differences in the DFT code, 2 runs (71 atoms): 639 to 2,072 s each on 16 vCPUs (AMD EPYC, Intel Xeon)."]}